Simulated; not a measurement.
{"formula": "MgSeO3·6H2O", "space_group": "R3", "property": "electric field gradients and quadrupole couplings", "method": {"name": "r²SCAN+rVV10", "program": "dft", "known_error": "In our tests on 74 crystals, 83 quadrupole couplings of various elements lay typically 10% from the measured ones, and within 25% four times in five, though small ones can be far off."}, "notes": ["The gradients are for atoms at rest. Vzz is the tensor's principal value of largest size. A coupling is the size of eQVzz/h, for the isotope's tabulated quadrupole moment Q (Stone, IAEA, INDC(NDS)-0833, 2021). A site's number counts its element's sites in the structure's order.", "Our tests had no ²H. Where water or a CH₃, NH₃ or NH₄ group turns, a measured coupling is an average, and can be far smaller.", "The remaining notes are on the crystal's structure and ground state.", "In a crystal of molecules, the gap in r²SCAN+rVV10 was typically 35 to 45% narrower than by G₀W₀ in our tests."], "caution": "The crystal's structure or ground state is in some doubt; see the notes after the results.", "values": {"sites": {"Mg": {"Vzz_1e21_V_per_m2": 0.005, "asymmetry": 0.0, "Vzz_axis": "along c", "isotope": "25Mg", "quadrupole_coupling_size_MHz": 0.024, "highest_NQR_line_MHz": 0.007}, "H1": {"Vzz_1e21_V_per_m2": 2.98, "asymmetry": 0.13, "isotope": "2H", "quadrupole_coupling_size_MHz": 0.206, "highest_NQR_line_MHz": 0.161}, "H2": {"Vzz_1e21_V_per_m2": 2.68, "asymmetry": 0.15, "isotope": "2H", "quadrupole_coupling_size_MHz": 0.185, "highest_NQR_line_MHz": 0.146}, "H3": {"Vzz_1e21_V_per_m2": 3.45, "asymmetry": 0.13, "isotope": "2H", "quadrupole_coupling_size_MHz": 0.238, "highest_NQR_line_MHz": 0.186}, "H4": {"Vzz_1e21_V_per_m2": 3.05, "asymmetry": 0.14, "isotope": "2H", "quadrupole_coupling_size_MHz": 0.211, "highest_NQR_line_MHz": 0.166}, "Se": {"Vzz_1e21_V_per_m2": -36.1, "asymmetry": 0.0}, "O1": {"Vzz_1e21_V_per_m2": -13.7, "asymmetry": 0.73, "isotope": "17O", "quadrupole_coupling_size_MHz": 8.46, "highest_NQR_line_MHz": 2.34}, "O2": {"Vzz_1e21_V_per_m2": 13.3, "asymmetry": 0.08, "isotope": "17O", "quadrupole_coupling_size_MHz": 8.22, "highest_NQR_line_MHz": 2.46}, "O3": {"Vzz_1e21_V_per_m2": -11.5, "asymmetry": 0.78, "isotope": "17O", "quadrupole_coupling_size_MHz": 7.13, "highest_NQR_line_MHz": 1.95}}}, "structure": {"cell": {"a": 8.878, "c": 8.691}, "sites": [["Mg", "3a", 0, 0, -0.0031], ["H", "9b", 0.0204, 0.4148, 0.7899], ["H", "9b", 0.0214, 0.1794, 0.2558], ["H", "9b", 0.0318, 0.5543, 0.5031], ["H", "9b", 0.1284, 0.7619, 0.4991], ["Se", "3a", 0, 0, 0.5311], ["O", "9b", 0.0059, 0.8093, 0.8686], ["O", "9b", 0.0536, 0.1912, 0.4408], ["O", "9b", 0.1472, 0.4776, 0.8111]], "relaxed_in": "r²SCAN+rVV10", "starting_structure": "a calculated one from the Materials Project"}, "ground_state": {"method": "r²SCAN+rVV10", "program": "dft", "energy_above_hull_meV_per_atom": 0, "magnetic_order": "none"}, "notes_on_the_results": {"notes": ["The remaining notes are on the crystal's structure and ground state.", "Learned potentials relaxed some other structures of this formula and put them higher, and DFT didn't calculate them, so one may still be lower."]}, "run_times": {"this_property": ["r²SCAN+rVV10 single point with electric field gradients (23 atoms, 250 k-points): 10 s on 16 vCPUs (AMD EPYC)."]}}